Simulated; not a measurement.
{"series": "Core levels of the products of the adsorption of single atoms on α-cristobalite SiO₂(101) with 4.9 single silanols per nm²", "what_changes": "the element", "about": "These values are gathered from the members' own records, and the series may have further members that aren't given here. A pair of members is compared in the methods that have both. The methods disagree on it if two put it in opposite orders, each by more than any stated margin, and it's otherwise too close to tell if one is within that margin. Signs are counted likewise. A percentage is null where the mean size is within the margin. Agreement between methods doesn't show that they're right.", "quantities": [{"quantity": "shift from the substrate's own line, of a surface atom that the species has changed, in eV", "methods_and_checks": ["Plane-wave PAW DFT in VASP 6.6.1, as the difference of total energies with and without a core hole, corrected on a surface for the hole's periodic images. Each functional takes the same structure, which r²SCAN+rVV10 in our DFT code relaxed, mostly from a learned potential's proposal. Each element's binding energies are tied to one measured line, so the functionals' agreement on their size shows little, and it's their changes between members that test them. The runs have a frozen core, and on our test molecules r²SCAN's 2p shifts of Al, Si, P and S were on average 6 to 7% larger than all-electron PySCF's, by up to 0.6 eV, and some metals' were off by as large a share or more. A small shift whose initial- and final-state parts nearly cancel can be off by a larger one. A member with unlike atoms of an element gives the sort that its note names. Unless the quantity names an element, that atom can be of another element from one member to the next, as the one that binds comes first. Outside metals each face has its own zero, its vacuum level, so a change of binding energy between faces includes that of their potentials, and spectra wouldn't show it as it stands. Members can differ in their site and coverage, and their own records have the known errors."], "members": [{"member": "N", "note": "1s of surface O bonded to Si, and to N of the species; its sort is unchecked against measurements", "r²SCAN": 1.66, "HSE06": 1.7, "PBEsol": 1.79}, {"member": "O", "note": "2p3/2 of surface Si bonded to 3 O, and to O of the species; its sort is unchecked against measurements", "r²SCAN": 0.01, "HSE06": 0.03, "PBEsol": 0.02}, {"member": "S", "note": "2p3/2 of surface Si bonded to 3 O, and to S of the species; its sort is unchecked against measurements", "r²SCAN": -0.37, "HSE06": -0.33, "PBEsol": -0.34}], "agreement": {"margin": 0.1, "all methods": {"on_each_member's_sign": {"agree": 2, "disagree": 0, "too_close_to_tell": 1}, "on_each_pair's_order": {"agree": 3, "disagree": 0}}, "HSE06 against r²SCAN": {"on_each_member's_sign": {"agree": 2, "disagree": 0, "too_close_to_tell": 1}, "on_each_pair's_order": {"agree": 3, "disagree": 0}, "mean_difference": 0.0333, "mean_absolute_difference_as_percent_of_the_mean_size": 4.9, "mean_absolute_difference_in_changes_between_members_as_percent_of_their_mean_size": 1.0}, "PBEsol against r²SCAN": {"on_each_member's_sign": {"agree": 2, "disagree": 0, "too_close_to_tell": 1}, "on_each_pair's_order": {"agree": 3, "disagree": 0}, "mean_difference": 0.0567, "mean_absolute_difference_as_percent_of_the_mean_size": 8.3, "mean_absolute_difference_in_changes_between_members_as_percent_of_their_mean_size": 5.9}}}]}